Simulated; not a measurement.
{"formula": "BaF2", "space_group": "Pnma", "property": "point defect", "of": {"defect": "F vacancy", "site": ["F", "4c", 0.4699, 0.25, 0.8305]}, "method": {"name": "r²SCAN supercell at one k-point, searched from several starting structures in PBEsol, corrected for its size, and set against HSE06's band edges", "program": "VASP 6.6.1, with our DFT code for the band edges and the permittivity, and pydefect 0.10.1 for the correction", "known_error": "Seven anion vacancies' levels were 0.6 eV from measured ones on average; formation energies were 0.5 eV off for Schottky and Frenkel pairs, nearly all in halides, and a like calculation of neutral oxygen vacancies was 0.8 eV off."}, "notes": ["The remaining notes are on the crystal's structure and ground state.", "A real form can lie above another if it is made at high pressure or temperature. DFT can also misrank two forms, as r²SCAN puts rutile above anatase, and hcp Co above bcc.", "The gap of a halide in r²SCAN is typically 25 to 35% too narrow, by our tests."], "caution": "Some of these results are doubtful; see the notes after them.", "values": {"host_band_gap_eV": 9.12, "stable_charges": [1, 0, -1], "transition_levels": [{"charges": "+1/0", "above_valence_band_eV": 6.75, "below_conduction_band_eV": 2.37}, {"charges": "0/-1", "above_valence_band_eV": 8.14, "below_conduction_band_eV": 0.98}], "formation_energy_with_fermi_level_at_valence_band_top_eV": {"+1": -6.33, "0": 0.42, "-1": 8.56}, "formation_energy_with_fermi_level_in_mid_gap_eV": -1.77, "growth_for_these_energies": {"favours_the_defect": "most", "chemical_potentials_from_elements_at_0_K_eV": {"F": -6.25}, "in_equilibrium_with": ["elemental Ba"]}, "opposite_growth": {"chemical_potentials_from_elements_at_0_K_eV": {"F": -1.09}, "in_equilibrium_with": ["F₂ gas at 1000 K and 1 bar"], "adds_to_formation_energy_eV": 5.16}, "unpaired_electrons": {"+1": 0, "0": 1, "-1": 0}, "capture_of_a_carrier": {"charge_before": 0, "captures": "hole", "zero_phonon_line_eV": 6.75, "relaxation_energy_eV": 1.17, "mean_phonon_energy_meV": 28, "huang_rhys_factor": 41.2, "classical_barrier_to_nonradiative_capture_eV": 6.64, "emission_peak_if_radiative_eV": 5.58, "emission_width_at_300_K_eV": 0.61}}, "structure": {"cell": {"a": 6.692, "b": 4.042, "c": 7.929}, "sites": [["Ba", "4c", 0.2492, 0.25, 0.1161], ["F", "4c", 0.3578, 0.25, 0.4308], ["F", "4c", 0.4699, 0.25, 0.8305]], "relaxed_in": "r²SCAN", "starting_structure": "a calculated one from the Materials Project"}, "ground_state": {"method": "r²SCAN", "program": "our DFT code", "energy_above_hull_meV_per_atom": 20, "magnetic_order": "none"}, "notes_on_the_results": {"notes": ["Charges from +1 to −1 were calculated, in a supercell of 48 atoms whose images lie 10.4 Å apart. There, at one mean-value k-point, away from Γ, VASP relaxed seven defect structures with PBEsol, and then, with r²SCAN, the best at each charge that the defect held. A relaxation stops, often at its first step in the second functional, once it is predicted to gain under 4 meV more in the first or 8 meV in the second, and that gain is counted. One that runs out of steps may have up to 50 meV left. The size correction (after Kumagai and Oba) uses a static permittivity of 10.1 to 11.3 by axis. Of two sites it is on the one that is lowest at a charge of +1, by 0.10 eV in PBEsol. Its other charges were started only there, and on another site its levels may differ.", "Aligned by the mean electrostatic potential, HSE06's valence-band top lies 1.03 eV below r²SCAN's, and its conduction-band bottom 0.34 eV above r²SCAN's, whose gap is 7.75 eV with the supercell's settings. Unless it is said below, a deep level stays put while those edges move, so its depth changes by that edge's shift.", "At a charge of +1, its 5 nearest Ba (at first 2.70 to 3.02 Å away) move about 0.2 Å outwards, and its 6 nearest F (at first 3.09 to 3.26 Å away) move about 0.15 Å inwards. At a charge of 0, with one unpaired electron and 81% of the atoms' spin on five Ba, its 5 nearest Ba (at first 2.70 to 3.02 Å away) move about 0.05 Å outwards, and its 6 nearest F (at first 3.09 to 3.26 Å away) move by under 0.05 Å on average. At a charge of −1, its 5 nearest Ba (at first 2.70 to 3.02 Å away) move by under 0.05 Å on average, and its 6 nearest F (at first 3.09 to 3.26 Å away) move about 0.05 Å outwards.", "At a charge of 0 the defect can capture a hole from the valence-band top, which frees 6.75 eV. The atoms then move, by 4.7 amu^½ Å in mass-weighted distance, and give 1.17 eV to phonons, so the emission peaks at 5.58 eV. Of that relaxation, 0.65 eV is the correction for the cell's size, mostly for the ions' polarisation beyond it. The motion and its forces are only those within the cell. By the forces that set off that motion, the phonons' mean energy is 28 meV, and so the Huang–Rhys factor is 41. That makes the band 0.43 eV wide at half its height in the cold, and 0.61 eV at 300 K. The two states' parabolas cross 6.6 eV up, which is the classical barrier to capture without light. Any error in HSE06's gap passes into these energies. Stiff modes rule the phonons' mean energy, so the Huang–Rhys factor is a lower bound. The hole is taken from its band's edge, though by this method it first traps itself in this crystal, by 1.56 eV, which would lower the zero-phonon line by as much. In our tests in GaN, this method's emission peaks were 0.15 to 0.9 eV too low.", "F₂ is taken as no richer than at 1000 K and 1 bar, and all else is at 0 K. With the Fermi level less than 6.33 eV above the valence-band top, or less than 0.55 eV below the conduction-band bottom, its energy is below zero, so it would form until it had pushed the Fermi level back.", "HSE06 often makes so wide a gap too narrow, by a few tenths of an eV or, in the widest, by over 2 eV, so levels may lie further from one edge or both than is given, and one just inside the true gap may be missed. The edges' error also passes into the formation energies of charged states, and of those with a shallow or localised carrier.", "The remaining notes are on the crystal's structure and ground state.", "The crystal lies 20 meV per atom above another structure of this formula, a measured one (COD 9009004) in space group Fm-3m."]}, "run_times": {"this_property": ["Our DFT code, r²SCAN single point (12 atoms, 54 k-points): 9 s on 4 vCPUs (AMD EPYC).", "Our DFT code, HSE06 single point (12 atoms, 45 k-points): 27 s on 16 vCPUs (AMD EPYC).", "Our DFT code, r²SCAN single point with band energies (12 atoms, 108 k-points, bands at 4 k-points): 12 s on 4 vCPUs (AMD EPYC).", "Our DFT code, r²SCAN DFPT Γ-point phonons, permittivity and Born charges with their ground state (12 atoms, 54 k-points, further k-points of its own for the field's response): 25 s on 16 vCPUs (AMD EPYC).", "pydefect, finite-size charge corrections, 8 runs: 2 to 4 s each on 4 vCPUs, summing to 23 s.", "Its runs, timed or not, include those on the perfect crystal, and any on an element, but not those behind its hull of competing phases."]}}